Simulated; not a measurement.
{"material": "amorphous SiO₂/largely crystalline HfO₂ with an oxide layer of 75% U and 25% B", "family": "dipole layers between amorphous silica and largely crystalline hafnia", "design": {"dopant": "U", "codopant": "B", "share": 25}, "added_cations_1e14_per_cm2": {"B": 1.81, "U": 5.44}, "method": "Learned potentials made this structure. NEP89 quenched the two films, and PET-MAD relaxed them, and then, with every mass set to 25 u, melted the middle of the stack at 5000 K, held it at 3200 K for 4.5 ps, cooled it to 1400 K in 9 ps and then to 100 K, and relaxed it. r²SCAN at 500 eV (PAW, Γ point, dipole correction) then relaxed it for up to 12 steps, towards 0.12 eV/Å. Atoms tagged 0 stayed where the potentials put them, and those tagged 2 moved as one body. The undoped stacks' and crystalline oxides' values were calculated beforehand in the DFT code, with the same PAW files. A threshold shift is the vacuum step of a blank, which is the same stack with a layer of HfO₂, less this stack's.", "check_against_measurements": "This method missed its check: for six elements, differences between mean shifts were 0.32 V off, where 0.25 was allowed and predicting no change gives 0.44. That supports a large change's direction, and not its size. The other quantities are unchecked. No measured shift was compared for B. No measured shift was compared for U.", "limits": "There is no silicon channel, gate metal or fixed charge, and the layer was put at the interface by hand. The potentials have no explicit long-range electrostatics. PET-MAD's energies favour large dipoles more than r²SCAN's do, so it probably exaggerates differences between layers. The slab's free faces can set its gap. The melt's height is fixed by an assumed volume for each oxide, which the added thickness mostly repeats.", "note": "This is one small glass. Its step scatters from glass to glass by 0.6 to 1.2 V, depending on the layer, so only the mean of many is a prediction. A state's shares are as the DFT code divides it among the atoms, and another division would give other shares.", "zero_of_the_shifts": "The blank only adds HfO₂ to HfO₂, which should shift nothing, yet its vacuum step lies 0.26 ± 0.05 V from that of the stack with no layer, for an unknown cause. So the zero of these shifts is unsure by about that much, and those from the blank were mostly more negative than the measured ones.", "threshold_shift_of_all_cells_V": {"mean": -0.336, "standard_error": 0.064, "cells": 117, "mean_from_the_stack_with_no_layer": -0.076}, "r2SCAN": {"vacuum_step_hafnia_less_silica_eV": -2.102, "slab_gap_eV": 1.828, "highest_filled_state_shares": {"O": 0.82, "Si": 0.0, "Hf": 0.01, "B": 0.01, "U": 0.15}, "lowest_empty_state_shares": {"O": 0.15, "Si": 0.0, "Hf": 0.02, "B": 0.0, "U": 0.84}, "threshold_shift_V": 0.457, "largest_force_left_eV_per_angstrom": 0.773, "dopants": {"B": {"effective_coordination_number": 3.0, "oxygen_bond_angstrom": 1.372, "share_of_its_oxygens_on_Si": 0.67, "share_of_its_oxygens_on_Hf": 0.17}, "U": {"effective_coordination_number": 4.29, "oxygen_bond_angstrom": 1.992, "share_of_its_oxygens_on_Si": 0.15, "share_of_its_oxygens_on_Hf": 0.59}}, "Si_O_Si_bridges": 44, "oxygens_on_one_Si": 8, "O_O_bonds": 0}, "structure_from_the_learned_potentials": {"cell_angstrom": [10.5, 10.5, 30.0], "elements": "O O O O O O Si Si Si O O O Si O Si Si Si Si O O O O O Si O O O Si O O Si O O O Si O O O Si O O Si O O O O O Si Si O Si O O O O O Si O O Si O Si O Si Si Si O O Si O O O O Hf Hf O Hf Hf O O Hf O O O Hf O O O O O O O Hf O Hf O O O O O Hf Hf O O O Hf Hf Hf O Hf O Hf O O O Hf O Hf O O O O O Hf O O O O O Hf O O Hf O Hf O O O Hf O O Hf Hf O O O O O B O O O O O U O O O U O B O O O O U O O O O U U U", "tags": "11001100000011010001100001110101101101101100000100001011100001010101011112222112122221212122212121222122211211112112121221211112221211111111221211111111111111111111111111111", "positions_angstrom": [[0.212, 8.568, 14.733], [2.958, 5.741, 10.86], [2.245, 6.961, 5.983], [9.739, 0.756, 5.196], [10.281, 1.222, 10.494], [6.158, 10.225, 10.57], [4.377, 3.445, 6.764], [8.325, 4.834, 6.545], [2.793, 5.748, 6.911], [3.972, 4.904, 6.132], [1.731, 2.239, 8.834], [9.006, 8.667, 5.524], [3.496, 1.045, 11.158], [4.787, 8.19, 12.966], [6.05, 4.673, 8.772], [7.387, 0.121, 11.554], [5.438, 9.182, 6.6], [8.047, 7.608, 6.321], [8.058, 1.578, 6.967], [0.798, 5.034, 12.13], [3.85, 8.022, 10.489], [2.16, 9.079, 7.734], [0.265, 2.458, 6.773], [9.608, 6.411, 8.556], [4.755, 3.789, 8.324], [7.002, 3.839, 9.801], [2.12, 8.141, 12.68], [10.25, 10.193, 11.009], [3.973, 8.956, 5.925], [5.976, 3.859, 12.187], [6.451, 1.424, 6.845], [7.557, 1.762, 11.524], [2.61, 5.73, 13.802], [10.213, 9.863, 7.403], [10.04, 4.766, 11.111], [0.21, 3.675, 10.139], [1.187, 9.284, 5.326], [5.418, 5.958, 9.571], [2.448, 5.113, 12.296], [9.506, 5.06, 7.657], [9.586, 6.012, 10.136], [1.224, 9.18, 13.609], [5.422, 9.258, 8.244], [1.712, 4.614, 7.383], [3.032, 2.526, 6.651], [6.487, 8.022, 6.194], [5.645, 2.652, 6.133], [3.887, 6.546, 9.778], [9.346, 2.083, 6.107], [3.34, 6.514, 8.224], [2.411, 8.58, 6.198], [6.914, 4.845, 7.391], [7.219, 9.916, 12.996], [8.411, 7.38, 7.93], [0.603, 9.363, 9.904], [8.685, 9.856, 10.925], [0.954, 2.263, 10.226], [0.404, 7.352, 8.327], [8.251, 6.157, 5.608], [1.647, 2.975, 7.405], [6.047, 0.08, 6.041], [3.542, 8.592, 12.003], [5.942, 1.275, 8.378], [7.308, 3.368, 11.346], [10.173, 9.781, 5.782], [5.332, 0.045, 9.232], [8.738, 3.546, 5.623], [3.852, 0.548, 9.654], [0.667, 8.96, 8.347], [4.691, 1.973, 11.724], [2.12, 1.886, 11.281], [3.42, 10.2, 12.013], [8.525, 5.15, 17.049], [2.038, 4.5, 23.271], [9.035, 4.494, 23.278], [0.286, 0.359, 22.98], [0.291, 7.084, 24.373], [7.308, 8.204, 20.647], [5.588, 9.513, 21.13], [7.289, 5.609, 22.993], [0.548, 7.88, 20.727], [7.289, 0.36, 22.987], [5.54, 5.94, 24.804], [0.27, 3.08, 22.789], [3.787, 1.831, 24.372], [5.607, 6.989, 20.831], [2.036, 0.691, 24.79], [1.613, 7.691, 17.171], [5.534, 3.128, 24.757], [8.98, 9.525, 21.11], [2.046, 8.384, 24.736], [3.805, 8.333, 22.784], [0.282, 1.832, 24.372], [0.353, 10.008, 12.495], [3.796, 7.086, 24.372], [10.059, 3.86, 18.91], [9.041, 8.381, 24.75], [0.256, 1.496, 15.202], [2.042, 5.944, 24.796], [2.029, 3.13, 24.739], [5.541, 9.746, 23.268], [2.501, 5.832, 18.059], [9.037, 0.686, 24.797], [3.79, 0.36, 22.978], [5.546, 8.382, 24.747], [7.272, 2.864, 20.669], [7.335, 6.905, 16.701], [5.54, 4.495, 23.28], [3.014, 1.972, 15.822], [3.805, 3.179, 20.644], [3.858, 4.432, 19.053], [9.016, 0.268, 19.454], [5.532, 0.685, 24.795], [7.261, 4.228, 19.141], [5.063, 0.86, 17.462], [7.285, 1.832, 24.38], [7.399, 1.583, 18.968], [9.036, 9.745, 23.27], [0.389, 1.331, 19.478], [9.044, 5.938, 24.801], [3.795, 3.081, 22.791], [9.45, 10.319, 17.329], [3.793, 5.608, 22.988], [5.591, 0.315, 19.305], [1.931, 3.871, 21.121], [5.512, 1.819, 20.678], [9.137, 6.984, 20.652], [9.028, 3.129, 24.755], [7.283, 3.079, 22.794], [2.039, 9.75, 23.264], [4.323, 8.861, 16.001], [0.287, 5.606, 22.987], [3.9, 8.115, 20.621], [8.942, 1.718, 20.961], [0.1, 2.974, 20.674], [9.024, 4.298, 21.139], [7.263, 6.876, 18.913], [1.706, 3.727, 17.677], [2.037, 0.072, 19.346], [3.134, 1.622, 19.708], [0.285, 8.331, 22.787], [7.293, 7.086, 24.379], [5.543, 5.598, 19.299], [7.295, 8.33, 22.789], [0.322, 9.178, 19.182], [2.011, 9.525, 21.134], [6.178, 3.091, 15.495], [5.283, 0.153, 14.562], [4.723, 3.281, 12.131], [8.678, 4.172, 11.797], [1.787, 0.104, 17.317], [2.255, 10.06, 14.534], [8.877, 2.603, 16.82], [7.254, 9.583, 19.183], [6.082, 8.829, 14.468], [4.018, 6.935, 18.805], [0.632, 6.259, 19.096], [5.985, 5.366, 17.23], [3.686, 0.169, 15.983], [7.021, 8.883, 16.256], [2.256, 5.179, 15.01], [2.854, 5.61, 16.167], [9.244, 7.459, 17.332], [2.268, 6.98, 20.89], [5.574, 4.326, 21.096], [0.208, 8.934, 16.879], [3.861, 9.576, 19.184], [6.759, 6.928, 14.763], [3.542, 3.898, 12.421], [1.299, 4.182, 15.089], [7.154, 3.356, 16.982], [0.94, 2.582, 16.423], [9.164, 5.611, 19.028]]}, "structure_after_r2SCAN": {"cell_angstrom": [10.5, 10.5, 30.0], "elements": "O O O O O O Si Si Si O O O Si O Si Si Si Si O O O O O Si O O O Si O O Si O O O Si O O O Si O O Si O O O O O Si Si O Si O O O O O Si O O Si O Si O Si Si Si O O Si O O O O Hf Hf O Hf Hf O O Hf O O O Hf O O O O O O O Hf O Hf O O O O O Hf Hf O O O Hf Hf Hf O Hf O Hf O O O Hf O Hf O O O O O Hf O O O O O Hf O O Hf O Hf O O O Hf O O Hf Hf O O O O O B O O O O O U O O O U O B O O O O U O O O O U U U", "tags": "11001100000011010001100001110101101101101100000100001011100001010101011112222112122221212122212121222122211211112112121221211112221211111111221211111111111111111111111111111", "positions_angstrom": [[-0.008, 8.428, 14.428], [2.959, 5.783, 10.797], [2.245, 6.961, 5.983], [9.739, 0.756, 5.196], [10.206, 1.274, 10.368], [6.051, 10.273, 10.587], [4.377, 3.445, 6.764], [8.325, 4.834, 6.545], [2.793, 5.748, 6.911], [3.972, 4.904, 6.132], [1.731, 2.239, 8.834], [9.006, 8.667, 5.524], [3.428, 1.099, 11.086], [4.656, 8.243, 12.892], [6.05, 4.673, 8.772], [7.356, 0.203, 11.431], [5.438, 9.182, 6.6], [8.047, 7.608, 6.321], [8.058, 1.578, 6.967], [0.791, 5.078, 12.086], [3.829, 8.079, 10.407], [2.16, 9.079, 7.734], [0.265, 2.458, 6.773], [9.608, 6.411, 8.556], [4.755, 3.789, 8.324], [7.02, 3.864, 9.788], [1.992, 8.214, 12.486], [10.148, 10.252, 10.871], [3.973, 8.956, 5.925], [5.93, 3.903, 12.14], [6.451, 1.424, 6.845], [7.531, 1.82, 11.479], [2.653, 5.919, 13.643], [10.213, 9.863, 7.403], [10.012, 4.802, 11.1], [0.17, 3.72, 10.111], [1.187, 9.284, 5.326], [5.429, 5.972, 9.567], [2.438, 5.169, 12.209], [9.506, 5.06, 7.657], [9.551, 6.046, 10.14], [1.033, 9.173, 13.404], [5.422, 9.258, 8.244], [1.712, 4.614, 7.383], [3.032, 2.526, 6.651], [6.487, 8.022, 6.194], [5.645, 2.652, 6.133], [3.909, 6.582, 9.739], [9.346, 2.083, 6.107], [3.34, 6.514, 8.224], [2.411, 8.58, 6.198], [6.914, 4.845, 7.391], [7.288, 10.022, 12.9], [8.411, 7.38, 7.93], [0.594, 9.391, 9.889], [8.589, 9.915, 10.722], [0.902, 2.305, 10.186], [0.404, 7.352, 8.327], [8.251, 6.157, 5.608], [1.647, 2.975, 7.405], [6.047, 0.08, 6.041], [3.448, 8.656, 11.888], [5.942, 1.275, 8.378], [7.289, 3.424, 11.334], [10.173, 9.781, 5.782], [5.281, 0.058, 9.202], [8.738, 3.546, 5.623], [3.787, 0.556, 9.597], [0.667, 8.96, 8.347], [4.631, 2.035, 11.618], [2.04, 1.914, 11.266], [3.342, 10.267, 11.976], [8.558, 5.298, 16.7], [2.055, 4.819, 22.858], [9.052, 4.813, 22.864], [0.303, 0.678, 22.566], [0.308, 7.403, 23.959], [7.339, 8.493, 20.248], [5.63, 9.842, 20.701], [7.306, 5.928, 22.579], [0.57, 8.181, 20.33], [7.306, 0.679, 22.573], [5.558, 6.259, 24.39], [0.288, 3.4, 22.375], [3.804, 2.15, 23.959], [5.631, 7.308, 20.446], [2.053, 1.01, 24.376], [1.672, 8.053, 16.903], [5.552, 3.447, 24.343], [8.997, 9.832, 20.707], [2.063, 8.703, 24.322], [3.822, 8.652, 22.37], [0.3, 2.151, 23.958], [0.173, 10.085, 12.381], [3.813, 7.405, 23.958], [10.153, 4.191, 18.512], [9.059, 8.7, 24.336], [0.196, 1.862, 14.903], [2.059, 6.263, 24.382], [2.047, 3.449, 24.325], [5.559, 10.064, 22.854], [2.527, 6.132, 17.87], [9.055, 1.005, 24.384], [3.808, 0.679, 22.564], [5.563, 8.701, 24.334], [7.265, 3.11, 20.29], [7.421, 7.064, 16.3], [5.558, 4.814, 22.866], [2.966, 2.224, 15.295], [3.763, 3.528, 20.3], [3.888, 4.746, 18.695], [9.038, 0.541, 19.036], [5.55, 1.004, 24.382], [7.252, 4.43, 18.74], [5.03, 1.34, 17.101], [7.302, 2.151, 23.966], [7.421, 1.826, 18.59], [9.054, 10.064, 22.857], [0.277, 1.661, 18.888], [9.061, 6.257, 24.388], [3.812, 3.4, 22.377], [9.441, 10.492, 16.848], [3.81, 5.927, 22.574], [5.668, 0.587, 18.82], [1.912, 4.388, 20.741], [5.418, 2.155, 20.095], [9.16, 7.287, 20.298], [9.046, 3.448, 24.342], [7.3, 3.398, 22.381], [2.057, 10.069, 22.85], [4.218, 9.21, 15.749], [0.305, 5.925, 22.573], [3.94, 8.472, 20.192], [8.983, 2.015, 20.551], [0.187, 3.236, 20.246], [9.071, 4.57, 20.701], [7.312, 7.096, 18.558], [1.799, 3.894, 17.415], [1.965, 0.379, 18.994], [2.644, 1.976, 19.895], [0.302, 8.65, 22.373], [7.311, 7.405, 23.965], [5.579, 5.898, 18.931], [7.312, 8.649, 22.376], [0.304, 9.506, 18.797], [2.002, 9.77, 20.738], [6.851, 3.455, 14.899], [5.209, 0.387, 14.238], [4.676, 3.33, 12.066], [8.661, 4.205, 11.811], [1.804, 0.557, 16.973], [1.858, 10.036, 14.515], [8.905, 2.78, 16.586], [7.3, 9.814, 18.744], [6.022, 9.037, 14.238], [4.113, 7.272, 18.407], [0.624, 6.571, 18.749], [6.017, 5.613, 16.841], [3.591, 0.483, 15.614], [6.854, 8.992, 16.1], [2.235, 5.444, 14.852], [2.828, 5.901, 15.996], [9.316, 7.623, 17.008], [2.328, 7.282, 20.344], [5.623, 4.629, 20.709], [0.246, 9.178, 16.433], [3.835, 10.008, 18.797], [6.892, 7.219, 14.384], [3.498, 3.937, 12.398], [1.23, 4.496, 14.931], [7.164, 3.562, 16.657], [0.865, 2.848, 16.198], [9.191, 5.888, 18.674]]}, "run_times": ["melt and quench of 2 cells with the learned potential PET-MAD, 64 runs (173 atoms): 2,401 to 6,276 s each on 4 vCPUs (AMD EPYC, Intel Xeon).", "r²SCAN relaxation, 126 runs (173 atoms): 574 to 7,458 s each on 16 vCPUs (AMD EPYC, Intel Xeon).", "HSE06 single point, 4 runs (173 atoms): 693 to 2,666 s each on 16 vCPUs (AMD EPYC, Intel Xeon)."]}